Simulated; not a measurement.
{"formula": "TlPuCl6", "space_group": "R-3", "property": "effective masses", "method": {"name": "r²SCAN+rVV10 without spin–orbit coupling or phonons, as the bare bands' conductivity masses, averaged over each edge's carriers at 300 K", "program": "The DFT code and BoltzTraP2 26.3.1"}, "notes": ["A carrier's mass is the harmonic mean over directions.", "The distance to the next band is the least at one k-point, among the states within 0.1 eV of the edge.", "A density-of-states mass is that of one band with both spins which would hold as many carriers.", "The moments are held in their order, which a real crystal may have lost at 300 K. Another order, even of nearly the same energy, can halve or double a heavy mass.", "Values are capped at 50 mₑ. A heavier mass is only rough, and the interpolation's noise can make it far too light.", "In reality an actinide's 5f bands are much changed by spin–orbit coupling and by correlation, which are left out, so the figures for any edge that is made of them are only a rough guide.", "Coordinates of k are in the reciprocal axes of the conventional cell.", "The remaining notes are on the crystal's structure and ground state.", "A partly filled 5f shell has several states in r²SCAN, and a calculation can end in one that is up to 0.1 eV per atom above the lowest, with another gap and another ranking of the magnetic orders.", "r²SCAN puts the filled 5f levels of plutonium too high and the empty ones too low, so the real gap may be much wider than r²SCAN's, as it was by 1.5 to 2 eV in our tests of three dioxides.", "r²SCAN+rVV10 can choose the wrong magnetic order, or give one to a crystal that really has none."], "caution": "Some of these results are doubtful; see the notes after them.", "values": {"electron_mass_mₑ": "over 50", "electron_masses_by_direction_mₑ": {"in the ab plane": "over 50", "along c": "over 50"}, "electron_density_of_states_mass_mₑ": 28, "effective_density_of_conduction_states_at_300_K_per_cm3": 3.8e+21, "conduction_bottom_at": "zone-boundary point k = (0, 0.5, 1)", "distance_to_the_next_conduction_band_of_its_spin_eV": 0.12, "distance_to_the_conduction_bottom_of_the_other_spin_eV": 0.58, "hole_mass_mₑ": 5.1, "hole_masses_by_direction_mₑ": {"in the ab plane": 4.7, "along c": 6.4}, "hole_density_of_states_mass_mₑ": 6.3, "effective_density_of_valence_states_at_300_K_per_cm3": 4e+20, "valence_top_at": "Γ", "distance_to_the_next_valence_band_of_its_spin_eV": 0.29, "distance_to_the_valence_top_of_the_other_spin_eV": 0.05}, "structure": {"cell": {"a": 6.717, "c": 18.734}, "sites": [["Tl", "3a", 0, 0, 0], ["Pu", "3b", 0, 0, 0.5], ["Cl", "18f", 0.0003, 0.3963, 0.0897]], "relaxed_in": "r²SCAN+rVV10", "starting_structure": "a calculated one from the Alexandria database"}, "ground_state": {"method": "r²SCAN+rVV10", "program": "dft", "energy_above_hull_meV_per_atom": 102, "magnetic_order": "ferromagnetic"}, "notes_on_the_results": {"notes": ["The conduction band comes within 0.02 eV of its bottom at Γ too.", "Electrons, whose edge lies at the zone-boundary point k = (0, 0.5, 1): 3100 mₑ in the ab plane and 3400 along c, with a harmonic mean of 3200. Their band comes within 0.02 eV of that edge at Γ, where the gap counts as direct. Their density-of-states mass, that of one band with both spins which would hold as many carriers as all their valleys do, is 28.3 mₑ. At the edge's own wavevector, the next band of its spin lies 0.12 eV higher. Among the states within 0.1 eV of the edge, that vertical distance is no smaller. The other spin's edge lies about 0.58 eV higher.", "HSE06 puts the valence top at zone-boundary point k = (0.5, 0, 0.5), so the holes' masses may differ from these.", "The remaining notes are on the crystal's structure and ground state.", "The ground state's moments on plutonium are the spins alone, without the orbital moments that spin–orbit coupling brings. The real moments on plutonium, and their order, may be quite different, or they may vanish."], "on_the_method": {"known_error": "We have no test on magnets or on bands as narrow as its electrons' and holes', whose masses depend strongly on the functional, and whose real carriers often hop as small polarons."}}, "run_times": {"this_property": ["r²SCAN+rVV10 single point with band energies, 4 runs (8 atoms, 196 k-points, spin-polarised): from 28 s (bands at 40 k-points) to 56 s (bands at 320 k-points) on 16 vCPUs (AMD EPYC), summing to 3.0 min.", "BoltzTraP2, band interpolation and Boltzmann transport (8 atoms, 8 bands, 291 irreducible k-points): 8 s on 4 vCPUs (AMD EPYC).", "Together these used 49 vCPU-minutes."]}}